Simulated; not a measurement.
{"material": "amorphous SiO₂/largely crystalline HfO₂ with an oxide layer of 50% Lu and 50% Sr", "family": "dipole layers between amorphous silica and largely crystalline hafnia", "design": {"dopant": "Sr", "codopant": "Lu", "share": 50}, "added_cations_1e14_per_cm2": {"Lu": 3.63, "Sr": 3.63}, "method": "Learned potentials made this structure. NEP89 quenched the two films, and PET-MAD relaxed them, and then, with every mass set to 25 u, melted the middle of the stack at 5000 K, held it at 3200 K for 4.5 ps, cooled it to 1400 K in 9 ps and then to 100 K, and relaxed it. r²SCAN at 500 eV (PAW, Γ point, dipole correction) then relaxed it for up to 12 steps, towards 0.12 eV/Å. Atoms tagged 0 stayed where the potentials put them, and those tagged 2 moved as one body. The undoped stacks' and crystalline oxides' values were calculated beforehand in the DFT code, with the same PAW files. A threshold shift is the vacuum step of a blank, which is the same stack with a layer of HfO₂, less this stack's.", "check_against_measurements": "This method missed its check: for six elements, differences between mean shifts were 0.32 V off, where 0.25 was allowed and predicting no change gives 0.44. That supports a large change's direction, and not its size. The other quantities are unchecked. No measured shift was compared for Lu. Measured with Sr alone, in other stacks: the most negative of five caps of unknown dose (Kirsch et al., Applied Physics Letters, 2008), whose shifts were 0.25 to 0.6 V in size (Sivasubramani et al., VLSI Symposium 2007).", "limits": "There is no silicon channel, gate metal or fixed charge, and the layer was put at the interface by hand. The potentials have no explicit long-range electrostatics. PET-MAD's energies favour large dipoles more than r²SCAN's do, so it probably exaggerates differences between layers. The slab's free faces can set its gap. The melt's height is fixed by an assumed volume for each oxide, which the added thickness mostly repeats.", "note": "This is one small glass. Its step scatters from glass to glass by 0.6 to 1.2 V, depending on the layer, so only the mean of many is a prediction. A state's shares are as the DFT code divides it among the atoms, and another division would give other shares.", "zero_of_the_shifts": "The blank only adds HfO₂ to HfO₂, which should shift nothing, yet its vacuum step lies 0.26 ± 0.05 V from that of the stack with no layer, for an unknown cause. So the zero of these shifts is unsure by about that much, and those from the blank were mostly more negative than the measured ones.", "threshold_shift_of_all_cells_V": {"mean": -0.801, "standard_error": 0.08, "cells": 128, "mean_from_the_stack_with_no_layer": -0.537}, "r2SCAN": {"vacuum_step_hafnia_less_silica_eV": -0.566, "slab_gap_eV": 3.709, "highest_filled_state_shares": {"Si": 0.0, "O": 0.94, "Hf": 0.03, "Sr": 0.01, "Lu": 0.01}, "lowest_empty_state_shares": {"Si": 0.0, "O": 0.38, "Hf": 0.62, "Sr": 0.0, "Lu": 0.0}, "threshold_shift_V": -0.595, "largest_force_left_eV_per_angstrom": 0.104, "dopants": {"Lu": {"effective_coordination_number": 5.34, "oxygen_bond_angstrom": 2.182, "share_of_its_oxygens_on_Si": 0.42, "share_of_its_oxygens_on_Hf": 0.68}, "Sr": {"effective_coordination_number": 5.27, "oxygen_bond_angstrom": 2.558, "share_of_its_oxygens_on_Si": 0.4, "share_of_its_oxygens_on_Hf": 0.65}}, "Si_O_Si_bridges": 43, "oxygens_on_one_Si": 11, "O_O_bonds": 0}, "structure_from_the_learned_potentials": {"cell_angstrom": [10.5, 10.5, 29.0], "elements": "Si Si O O Si O Si O Si Si O O O O O O Si O O Si O O Si O O O O O Si O O O O Si O O Si Si O O Si O Si Si O O Si Si O O O O O O Si O O O O O O O Si O O Si O Si Si O O Si O O O O O O Hf O Hf O O O Hf O O O O O O O Hf O O Hf O O O Hf O Hf Hf Hf Hf O Hf O Hf Hf O Hf O O O O O Hf O O Hf Hf O O Hf Hf O O O O O O O O O Hf Hf O O O Hf O Hf Hf Sr O O O Lu Lu Lu O O O Lu Sr O Sr O Sr O O", "tags": "010100001110000111011110010011111110011000011100010101100011100111101110222111122111211111221222111121221221211221212112212121111211122211211112111111111111111111", "positions_angstrom": [[4.026, 0.804, 5.97], [8.154, 2.95, 11.827], [7.85, 9.579, 5.124], [7.714, 6.578, 10.025], [6.425, 9.243, 5.882], [7.815, 1.216, 8.338], [9.622, 6.257, 5.8], [5.628, 2.714, 8.618], [4.748, 7.345, 11.057], [2.749, 2.712, 10.467], [0.817, 5.674, 11.516], [0.784, 2.546, 5.28], [5.471, 4.987, 5.331], [0.204, 5.222, 5.099], [9.85, 6.064, 7.418], [5.805, 6.396, 11.929], [6.723, 1.813, 9.404], [0.205, 0.186, 10.398], [6.724, 6.075, 7.392], [6.448, 6.399, 8.975], [10.256, 4.408, 9.511], [3.597, 4.0, 9.978], [0.262, 4.212, 11.043], [9.876, 7.841, 5.453], [8.093, 5.905, 5.29], [2.082, 9.853, 12.238], [2.8, 4.302, 5.219], [1.184, 4.244, 7.292], [7.408, 6.149, 11.579], [5.979, 0.671, 10.22], [1.583, 6.192, 9.021], [2.259, 1.985, 9.111], [3.141, 7.746, 14.97], [4.764, 4.023, 8.865], [5.797, 5.041, 9.521], [3.598, 0.368, 7.504], [8.024, 10.09, 8.248], [1.718, 6.666, 10.569], [0.172, 7.812, 13.797], [4.524, 2.376, 5.814], [1.084, 0.961, 5.583], [5.212, 10.276, 5.498], [9.383, 9.387, 5.694], [9.225, 8.247, 13.236], [9.678, 3.578, 12.05], [5.545, 0.751, 13.35], [1.238, 4.073, 5.68], [2.177, 0.593, 8.293], [4.113, 4.438, 7.471], [4.706, 8.632, 11.956], [6.049, 7.687, 5.483], [5.354, 7.51, 9.518], [2.629, 0.649, 5.102], [8.332, 9.658, 9.769], [9.206, 10.374, 10.94], [6.734, 9.429, 7.484], [9.28, 9.691, 7.299], [1.032, 0.646, 7.17], [7.536, 2.863, 10.33], [1.458, 3.186, 11.275], [2.388, 9.972, 9.491], [10.432, 10.447, 5.001], [4.257, 4.004, 5.914], [4.752, 2.956, 15.219], [7.527, 4.634, 12.011], [1.416, 9.656, 10.777], [1.024, 8.1, 10.643], [0.467, 5.274, 8.312], [3.324, 0.122, 17.983], [9.479, 9.206, 11.986], [1.736, 6.056, 19.575], [6.55, 6.152, 5.797], [5.339, 9.836, 23.187], [7.805, 8.416, 21.844], [2.789, 9.959, 23.3], [4.934, 5.912, 16.091], [10.49, 3.883, 16.415], [0.062, 1.39, 21.201], [3.152, 6.911, 16.842], [10.312, 9.987, 23.343], [9.641, 1.412, 22.99], [6.399, 8.293, 17.635], [0.119, 8.215, 21.37], [4.486, 0.956, 17.251], [9.408, 4.75, 22.857], [1.201, 7.316, 17.166], [7.95, 6.599, 15.868], [5.293, 8.3, 21.031], [9.101, 8.562, 17.81], [10.439, 4.736, 21.174], [2.9, 6.617, 23.228], [7.829, 4.564, 21.673], [0.453, 1.446, 19.121], [0.404, 3.076, 23.137], [8.274, 6.442, 23.318], [6.56, 10.021, 21.617], [2.631, 5.029, 17.434], [4.753, 3.683, 18.454], [5.056, 5.199, 21.083], [7.965, 6.828, 17.783], [5.369, 1.36, 21.381], [5.035, 8.672, 19.063], [4.044, 8.299, 22.738], [1.734, 3.072, 21.611], [0.481, 9.095, 17.651], [2.557, 8.326, 21.324], [1.445, 10.022, 21.694], [1.701, 3.199, 19.482], [4.096, 1.112, 22.991], [8.651, 2.808, 16.786], [9.572, 5.818, 18.532], [9.466, 8.091, 22.895], [0.214, 6.502, 23.199], [7.361, 6.384, 19.857], [2.634, 4.864, 21.383], [9.684, 3.16, 18.785], [5.622, 1.803, 23.999], [5.693, 4.186, 16.619], [7.355, 2.616, 13.167], [8.491, 3.022, 23.699], [6.77, 6.391, 21.801], [0.704, 4.782, 18.23], [7.88, 0.932, 22.269], [8.642, 1.123, 11.784], [4.163, 5.0, 22.892], [3.601, 5.06, 19.423], [6.596, 10.155, 19.515], [0.949, 9.988, 19.576], [4.257, 6.8, 18.696], [3.32, 3.076, 23.062], [6.459, 10.401, 15.653], [7.126, 2.841, 20.267], [7.112, 1.83, 17.63], [5.392, 6.828, 23.175], [2.574, 1.208, 21.47], [1.527, 6.526, 21.63], [8.242, 4.38, 19.678], [7.304, 4.655, 17.919], [5.852, 4.355, 23.679], [0.755, 9.715, 15.758], [4.765, 0.962, 15.2], [8.211, 9.036, 14.18], [1.857, 9.019, 14.242], [6.681, 2.869, 22.759], [5.242, 3.613, 12.839], [8.373, 6.924, 12.661], [7.412, 3.812, 15.581], [3.972, 10.448, 19.46], [4.576, 0.153, 11.62], [7.648, 10.225, 17.502], [7.733, 0.654, 13.951], [2.985, 0.239, 14.704], [9.106, 1.573, 15.294], [9.712, 0.697, 17.78], [5.64, 1.803, 19.228], [1.045, 1.664, 15.494], [3.371, 9.015, 17.56], [6.128, 7.873, 14.92], [3.663, 2.036, 11.574], [9.136, 5.133, 14.426], [3.269, 6.651, 11.022], [1.925, 0.892, 17.712]]}, "structure_after_r2SCAN": {"cell_angstrom": [10.5, 10.5, 29.0], "elements": "Si Si O O Si O Si O Si Si O O O O O O Si O O Si O O Si O O O O O Si O O O O Si O O Si Si O O Si O Si Si O O Si Si O O O O O O Si O O O O O O O Si O O Si O Si Si O O Si O O O O O O Hf O Hf O O O Hf O O O O O O O Hf O O Hf O O O Hf O Hf Hf Hf Hf O Hf O Hf Hf O Hf O O O O O Hf O O Hf Hf O O Hf Hf O O O O O O O O O Hf Hf O O O Hf O Hf Hf Sr O O O Lu Lu Lu O O O Lu Sr O Sr O Sr O O", "tags": "010100001110000111011110010011111110011000011100010101100011100111101110222111122111211111221222111121221221211221212112212121111211122211211112111111111111111111", "positions_angstrom": [[4.026, 0.804, 5.97], [8.106, 2.962, 11.789], [7.85, 9.579, 5.124], [7.687, 6.509, 9.969], [6.425, 9.243, 5.882], [7.815, 1.216, 8.338], [9.622, 6.257, 5.8], [5.628, 2.714, 8.618], [4.74, 7.409, 11.016], [2.644, 2.733, 10.439], [0.887, 5.666, 11.505], [0.784, 2.546, 5.28], [5.471, 4.987, 5.331], [0.204, 5.222, 5.099], [9.85, 6.064, 7.418], [5.775, 6.47, 11.897], [6.755, 1.858, 9.409], [0.161, 0.162, 10.291], [6.724, 6.075, 7.392], [6.405, 6.392, 8.955], [10.212, 4.468, 9.514], [3.516, 4.002, 9.949], [0.195, 4.263, 11.05], [9.876, 7.841, 5.453], [8.093, 5.905, 5.29], [1.958, 9.832, 12.21], [2.8, 4.302, 5.219], [1.184, 4.244, 7.292], [7.34, 6.113, 11.519], [6.015, 0.774, 10.31], [1.604, 6.187, 8.983], [2.227, 1.996, 9.068], [2.791, 7.829, 14.901], [4.72, 4.003, 8.875], [5.7, 5.071, 9.525], [3.598, 0.368, 7.504], [8.024, 10.09, 8.248], [1.721, 6.676, 10.526], [-0.103, 7.805, 13.854], [4.524, 2.376, 5.814], [1.084, 0.961, 5.583], [5.212, 10.276, 5.498], [9.383, 9.387, 5.694], [9.022, 8.248, 13.151], [9.583, 3.708, 12.077], [5.246, 0.863, 13.334], [1.238, 4.073, 5.68], [2.177, 0.593, 8.293], [4.113, 4.438, 7.471], [4.676, 8.688, 11.933], [6.049, 7.687, 5.483], [5.363, 7.56, 9.483], [2.629, 0.649, 5.102], [8.288, 9.654, 9.779], [9.185, 10.41, 10.919], [6.734, 9.429, 7.484], [9.28, 9.691, 7.299], [1.032, 0.646, 7.17], [7.626, 2.937, 10.237], [1.304, 3.134, 11.195], [2.407, 9.991, 9.513], [10.432, 10.447, 5.001], [4.257, 4.004, 5.914], [4.285, 2.973, 15.166], [7.36, 4.607, 12.008], [1.35, 9.639, 10.732], [0.97, 8.086, 10.559], [0.467, 5.274, 8.312], [2.789, 0.156, 17.892], [9.492, 9.282, 12.011], [1.123, 6.083, 19.487], [6.55, 6.152, 5.797], [4.698, 9.872, 23.102], [7.164, 8.453, 21.76], [2.149, 9.996, 23.215], [4.419, 5.922, 16.037], [9.957, 3.932, 16.329], [-0.57, 1.42, 21.114], [2.637, 6.948, 16.759], [9.672, 10.023, 23.258], [9.0, 1.449, 22.905], [5.851, 8.304, 17.59], [-0.529, 8.243, 21.285], [3.967, 1.0, 17.192], [8.767, 4.786, 22.772], [0.715, 7.463, 17.029], [7.411, 6.624, 15.774], [4.654, 8.336, 20.951], [8.565, 8.589, 17.627], [9.768, 4.747, 21.063], [2.26, 6.653, 23.143], [7.188, 4.601, 21.588], [-0.116, 1.467, 19.05], [-0.236, 3.112, 23.052], [7.633, 6.479, 23.233], [5.92, 10.057, 21.532], [2.04, 5.08, 17.352], [4.181, 3.732, 18.373], [4.424, 5.222, 21.002], [7.411, 6.863, 17.687], [4.728, 1.397, 21.296], [4.455, 8.699, 18.974], [3.403, 8.335, 22.654], [1.093, 3.108, 21.526], [-0.075, 9.203, 17.488], [1.916, 8.362, 21.239], [0.805, 10.059, 21.609], [1.12, 3.223, 19.399], [3.455, 1.149, 22.906], [8.114, 2.818, 16.701], [9.015, 5.86, 18.444], [8.825, 8.128, 22.81], [-0.427, 6.538, 23.114], [6.777, 6.411, 19.776], [1.994, 4.9, 21.299], [9.115, 3.189, 18.685], [4.981, 1.839, 23.914], [5.179, 4.212, 16.568], [7.229, 2.542, 13.053], [7.851, 3.058, 23.614], [6.129, 6.427, 21.716], [0.123, 4.789, 18.167], [7.239, 0.969, 22.184], [8.681, 1.198, 11.73], [3.523, 5.036, 22.808], [2.998, 5.087, 19.337], [5.998, 10.196, 19.445], [0.363, 10.015, 19.487], [3.656, 6.837, 18.631], [2.679, 3.113, 22.977], [6.055, 10.355, 15.578], [6.583, 2.862, 20.148], [6.532, 1.871, 17.502], [4.752, 6.865, 23.09], [1.933, 1.244, 21.385], [0.887, 6.563, 21.545], [7.687, 4.433, 19.612], [6.78, 4.695, 17.819], [5.211, 4.392, 23.594], [0.294, 9.861, 15.615], [4.377, 0.995, 15.173], [7.826, 8.977, 13.916], [1.51, 9.096, 14.2], [6.04, 2.906, 22.674], [5.139, 3.57, 12.903], [8.387, 6.871, 12.498], [6.89, 3.818, 15.457], [3.378, 10.484, 19.388], [4.451, 0.198, 11.531], [7.091, 10.236, 17.493], [7.398, 0.603, 13.915], [2.609, 0.313, 14.679], [8.684, 1.59, 15.261], [9.136, 0.711, 17.737], [5.066, 1.851, 19.143], [0.627, 1.784, 15.388], [2.899, 9.064, 17.445], [5.641, 7.906, 14.78], [3.53, 2.065, 11.563], [8.741, 5.174, 14.449], [3.269, 6.718, 10.963], [1.371, 0.9, 17.629]]}, "run_times": ["melt and quench of 2 cells with the learned potential PET-MAD, 64 runs (162 atoms): 1,963 to 6,374 s each on 4 vCPUs (AMD EPYC, Intel Xeon).", "r²SCAN relaxation, 128 runs (162 atoms): 132 to 959 s each on 16 vCPUs (AMD EPYC, Intel Xeon).", "HSE06 single point, 4 runs (162 atoms): 443 to 1,154 s each on 16 vCPUs (AMD EPYC, Intel Xeon)."]}